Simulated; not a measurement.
{"formula": "Ca4MgIn5", "space_group": "P4/mmm", "property": "Bader charges", "method": {"name": "r²SCAN, with Bader's analysis of the density", "program": "our DFT code", "known_error": "In our tests on over 100 crystals, our DFT code's and VASP's mean charges of an element differed by 0.01 e in the median, and by about 0.3 e at most, in perchlorates, where our DFT code's match a calculation with all the electrons."}, "notes": ["Sites are numbered by element in the order of the structure's list, and are given only where an element's atoms differ by 0.05 e or more.", "A Bader charge is not an oxidation state: in a salt it's usually smaller, and in an alloy it also counts how the atoms share the space.", "Our own script averages the atoms' charges, and gives any maximum of the density on a bond between two like atoms of a non-metal or metalloid to those atoms.", "Electrons between the atoms, as in an electride, count as an atom's unless the density has a maximum there."], "values": {"mean_charges_e": {"Ca": 1.3, "Mg": 1.45, "In": -1.33}, "charges_of_unlike_sites_e": {"In1": -1.26, "In2": -1.37, "In3": -1.33}, "mean_basin_volumes_Å3": {"Ca": 15.5, "Mg": 8.2, "In": 40.1}}, "structure": {"cell": {"a": 3.726, "c": 19.491}, "sites": [["Ca", "2g", 0, 0, 0.1907], ["Ca", "2g", 0, 0, 0.3979], ["Mg", "1a", 0, 0, 0], ["In", "1d", 0.5, 0.5, 0.5], ["In", "2h", 0.5, 0.5, 0.0846], ["In", "2h", 0.5, 0.5, 0.2962]], "relaxed_in": "r²SCAN", "starting_structure": "a calculated one from the Alexandria database"}, "ground_state": {"method": "r²SCAN", "program": "our DFT code", "energy_above_hull_meV_per_atom": 46, "magnetic_order": "none"}, "run_times": {"this_property": ["Our DFT code, r²SCAN single point with Bader charges (10 atoms, 507 k-points): 28 s on 4 vCPUs (AMD EPYC)."]}}